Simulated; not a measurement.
{"formula": "ErCr2Si2", "space_group": "I4/mmm", "property": "altermagnetism and spin splitting", "method": {"name": "r²SCAN", "program": "our DFT code", "known_error": "Its classing of a given order agreed with a second analysis for all 137 antiferromagnets in our tests, so it is as sure as the calculated order and structure."}, "notes": ["In the calculated order, spins are opposed in all of the Cr–Cr pairs at 2.79 Å and in none at 3.95 Å. The real crystal's pattern can be another.", "The class leaves out the moments of the 4f electrons that are held in the core, and so holds only while those have no order of their own.", "The remaining notes are on the crystal's structure and ground state.", "Er is calculated as trivalent, with its 4f electrons held in the core, so their moment and levels are left out. Its PAW file is pslibrary's, regenerated with an added f projector that was set by agreement with VASP.", "r²SCAN can give a metal moments that are too large, or that the real one lacks, and can choose the wrong order.", "r²SCAN's large moments on Cr made several metals' volumes over 5% too large in our tests."], "values": {"is_altermagnet_without_4f_moments": false, "largest_spin_moment_within_a_sphere_without_4f_moments_μB": 2.81}, "structure": {"cell": {"a": 3.945, "c": 10.666}, "sites": [["Er", "2a", 0, 0, 0], ["Cr", "4d", 0, 0.5, 0.25], ["Si", "4e", 0, 0, 0.3892]], "relaxed_in": "r²SCAN", "starting_structure": "a calculated one from the Materials Project"}, "ground_state": {"method": "r²SCAN", "program": "our DFT code", "energy_above_hull_meV_per_atom": 0, "magnetic_order_without_4f_moments": "antiferromagnetic"}, "notes_on_the_results": {"notes": ["It isn't an altermagnet, since an inversion takes one spin's atoms to the other's, which makes the two spins' bands the same at every k-point. None of the orders that were searched is one."]}}